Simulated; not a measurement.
{"formula": "ScAgSn", "space_group": "P6_3mc", "property": "electric field gradients and quadrupole couplings", "method": {"name": "r²SCAN", "program": "dft", "known_error": "In our tests on 74 crystals, 83 quadrupole couplings of various elements lay typically 10% from the measured ones, and within 25% four times in five, though small ones can be far off."}, "notes": ["The gradients are for atoms at rest. Vzz is the tensor's principal value of largest size. A coupling is the size of eQVzz/h, for the isotope's tabulated quadrupole moment Q (Stone, IAEA, INDC(NDS)-0833, 2021).", "Spin–orbit coupling is left out, which can move the gradients at and beside Sn. In our tests it moved some heavy elements' by next to nothing, and Bi's in Bi₂Se₃ by over half."], "caution": "Some of these results are doubtful; see the notes after them.", "structure": {"cell": {"a": 4.585, "c": 7.086}, "sites": [["Sc", "2a", 0, 0, 0], ["Ag", "2b", "1/3", "2/3", 0.1778], ["Sn", "2b", "1/3", "2/3", 0.7787]], "relaxed_in": "r²SCAN", "starting_structure": "a calculated one from the Open Quantum Materials Database"}, "values": {"sites": {"Sc": {"Vzz_1e21_V_per_m2": -0.94, "asymmetry": 0.0, "Vzz_axis": "along c", "isotope": "45Sc", "quadrupole_coupling_size_MHz": 4.98, "highest_NQR_line_MHz": 1.07}, "Ag": {"Vzz_1e21_V_per_m2": 0.74, "asymmetry": 0.0}, "Sn": {"Vzz_1e21_V_per_m2": 6.06, "asymmetry": 0.0}}}, "ground_state": {"method": "r²SCAN", "program": "dft", "energy_above_hull_meV_per_atom": 0, "magnetic_order": "none"}, "notes_on_the_results": {"notes": ["At Ag and Sn, a coarser mesh of k-points may change the gradient by up to a quarter, or by 0.04 × 10²¹ V/m² where it is small."]}, "run_times": {"this_property": ["r²SCAN single point with electric field gradients (6 atoms, 3,888 k-points): 11 s on 16 vCPUs (AMD EPYC).", "r²SCAN single point with electric field gradients (6 atoms, 1,764 k-points): 21 s on 4 vCPUs (AMD EPYC).", "Together these used 4.3 vCPU-minutes."]}}